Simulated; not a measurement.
{"subject": "Diffusion of one Cu adatom on Ta(110) with Mn in a quarter of its top layer", "series": ["Adatoms on Ta(110) with Mn in a quarter of its top layer, in which the adatom changes", "Cu adatoms on Ta(110), with a solute in a quarter of its top layer, in which the solute changes"], "substrate": "The cell has Mn₄Ta₆₀ and one adatom, in 11.37 × 11.37 Å at 109°, and is 22.4 Å high. It was cut from the bcc crystal (a = 3.281 Å in PBEsol), with close-packed rows along x, and its lowest 32 atoms are held. The added element's arrangement is a chosen model, p(2×2), and wasn't compared with others, such as mixed, clustered or misfitted ones. In PBEsol the slab's moments of over 0.3 μB are all parallel. The clean slab was relaxed in each semilocal method, also from one random shake, after which it distorted by up to 0.16 Å in RPBE (which lowers the cell by 0.10 eV). Each method keeps its own lowest structure, and the others' began from r²SCAN+rVV10's. The lowest site's slab was also relaxed without its adatom. That found nothing lower in r²SCAN+rVV10 and RPBE. It ended under that clean slab, by 0.03 eV in PBEsol (with atoms moved by up to 0.1 Å). So there adsorption energies count from that reconstructed layer, which this cell's size may select, and whose arrangement the site may or may not share. The clean surface's other values, the changes from it and the names of places are of the first structure. No other reconstruction was tried, whatever the real face does.", "method": {"PBEsol": "Plane-wave PAW in the DFT code, with a cutoff of 420 eV (the middle of a smooth one), 3 × 3 k-points centred on Γ, Gaussian smearing of 0.15 eV extrapolated to zero, and a dipole correction. Spin is collinear, with a free moment. Each site and saddle is converged to 0.03 eV/Å on DFT's own forces, and each saddle's DFT curvature along its path is negative or nearly zero, unless a doubt says otherwise. Forces had an SCF tolerance of 1e-6 eV an atom, which is looser than the default. Each energy had the default, and the program's search for lower electronic states. In a magnetic slab that search keeps the order of the slab's moments.", "r²SCAN+rVV10": "Converged in the same way at its own lattice constant (+0.4%), with a cutoff of 510 eV. It had a search of its own, from PBEsol's paths. Its search took in a site that another search had found, and that proved lower in this method.", "RPBE": "Converged in the same way at its own lattice constant (+1.8%), with a cutoff of 420 eV. PBEsol's points didn't give its barriers, so it had a search of its own, from those paths.", "search": "The learned potential PET-OMat-S v1.0.0, corrected to this case's 60 PBEsol points, proposed the structures. From 13 unlike places it found 4 sites and traced 12 paths between sites, and 4 exchanges with one surface atom, of which DFT followed the lowest if it came within about 0.6 eV of the hops. Every energy here is DFT's, but which sites a saddle joins, and the stability of each point in other directions, rest on that corrected potential.", "left_out": "The energies have no zero-point or thermal part, and no spin–orbit coupling. The cell is neutral, and the surface has no defects but those named."}, "known_errors": ["No measurement on a strained, capped, alloyed or partly covered metal was compared. Against 87 measured barriers on flat faces, mostly of metals, r²SCAN+rVV10's median error is 26% (0.08 eV), more often too high than too low, which misses our mark of 20%. Between cases that share an adatom or a substrate and differ by over 0.1 eV, it has the right order in 169 of 186 pairs, with a mean error of 47% of the mean difference. The measurements have errors too, and those of different laboratories sometimes differ severalfold. On the 67 that all three have, the median errors are 25% in r²SCAN+rVV10, 26% in PBEsol and 19% in RPBE.", "Against 26 measured adsorption energies of metal atoms, nearly all on metals, r²SCAN+rVV10's median error is 26% (0.53 eV; always guessing the measured median gives 15%), and it binds too strongly in 21. That misses our mark of 10%.", "A harder search from other starts, begun on another potential, was made for 24 random cases of this sort. It changed none of 31 barriers by over 0.03 eV, and 2 more had a value in only one of the searches. Rearranged structures are only met by chance, and it met one over 0.1 eV below the usual search's lowest in 1 of those cases. In one its lowest site was 1.6 eV (20%) higher.", "In 15 random cases on flat metals, two more layers with a finer k-mesh and more vacuum changed barriers by a mean of 0.01 eV (2% of their mean size) and at most 0.03 eV, and adsorption energies by a mean of 0.04 eV (1% or less of their mean size) and at most 0.14 eV. In 1 case the larger cell gave no barrier. In one more the two cells' lowest sites were unlike structures, 2.8 eV apart.", "In 11 random cases on flat metals, a wider cell changed barriers by a mean of 0.01 eV (3% of their mean size) and at most 0.07 eV, and adsorption energies by a mean of 0.04 eV (1% of their mean size) and at most 0.11 eV. In one more the two cells' lowest sites were unlike structures, 1.1 eV apart."], "meanings": "An adsorption energy is from the clean slab and the free atom, and is negative where the atom binds. A barrier for hopping is the highest saddle on the lowest route that was found from the adatom's lowest site to a copy of it, less that site's energy. A structure counts as rearranged, and not as a site, if an atom of the slab has left its place, or if the adatom lies over 2 Å below where it would touch the slab from above (by covalent radii). In an exchange the adatom takes a surface atom's place, and that atom becomes the adatom. Its barrier also counts from the lowest site.", "doubts": ["Some of these results are doubtful; see the notes after them."], "energies_eV": {"barrier for hopping, in the easiest direction": {"PBEsol": 0.661, "r²SCAN+rVV10": 0.536, "RPBE": 0.495}, "barrier for exchange with a surface atom": {"PBEsol": 0.926, "r²SCAN+rVV10": 1.338, "RPBE": 1.082}, "adsorption energy": {"PBEsol": -4.082, "r²SCAN+rVV10": -4.082, "RPBE": -3.271}}, "agreement_between_methods": ["The barrier for hopping spans 0.166 eV among these 3 methods, or 29% of their mean size.", "The adsorption energy spans 0.811 eV among these 3 methods, or 21% of their mean size.", "Of the easiest hop and exchange, the easiest hop is lower in PBEsol, r²SCAN+rVV10 and RPBE.", "They agree on the sign of each energy that more than one of them gives."], "rates_per_second": {"about": "At 25, 100, 250 and 400 °C, for crossing one copy of that saddle from the site that its barrier counts from, by transition-state theory with no tunnelling or recrossing. Every method takes PBEsol's prefactors, which treat the adatom alone, on a held slab, as a quantum harmonic oscillator. The prefactors haven't been checked against measurements, and an error of 0.1 eV in a barrier changes a rate 49-fold at 25 °C and 5.6-fold at 400 °C.", "hopping, in the easiest direction": {"prefactor": "2.2e12, 2.2e12, 2.2e12, 2.2e12 (from vibrations of 2.3, 3.3 and 5.2 THz at the site, and 3.3 and 5.5 THz across the saddle)", "PBEsol": "1.5e1, 2.7e3, 9.6e5, 2.5e7", "r²SCAN+rVV10": "2.0e3, 1.3e5, 1.5e7, 2.2e8", "RPBE": "9.6e3, 4.6e5, 3.8e7, 4.4e8", "fastest_over_slowest": "6.4e2, 1.7e2, 40, 17"}, "exchange with a surface atom": {"prefactor": "2.2e12, 2.2e12, 2.2e12, 2.2e12 (assumed to be that for hopping in the easiest direction, so these rates may be tenfold off or more)", "PBEsol": "5.0e-4, 7.0e-1, 2.7e3, 2.6e5", "r²SCAN+rVV10": "5.4e-11, 1.9e-6, 2.9e-1, 2.2e2", "RPBE": "1.2e-6, 5.5e-3, 8.5e1, 1.8e4", "fastest_over_slowest": "9.2e6, 3.7e5, 9.3e3, 1.2e3"}}, "routes_in_PBEsol": {"barrier for hopping, in the easiest direction": "Routes of this height span the whole plane. On the corrected potential one of them has 4 moves, of 1.8, 1.5, 0.0 and 2.8 Å, and advances by (-1.9, 5.4) Å. A move of under 0.3 Å is the surface's own rearrangement, such as a dimer's flip.", "barrier for exchange with a surface atom": "On the corrected potential the Mn atom that is pushed out ends 2.7 Å from where the adatom was."}, "sites_and_saddles_in_PBEsol": {"lowest site": {"place": "0.4 Å from a long bridge (the lattice's own site)", "nearest_neighbours_A": "1 Mn at 2.36, 1 Ta at 2.62, 2 Ta at 2.77", "height_over_the_clean_slab's_outermost_atom_A": 1.66, "most_displaced_atom_of_the_slab": "Ta, by 0.12 Å", "adatom's_Bader_charge_e": -0.38, "adatom's_Hirshfeld_moment_muB_along_the_top_layer's": 0.0, "change_in_the_work_function_eV": -0.1, "atoms_around_the_adatom_A": "Cu 0.00 0.00 0.00; Mn 0.77 1.10 -1.94; Ta -1.19 -1.68 -1.62; Ta 1.63 -1.53 -1.63; Ta -1.99 1.03 -1.63; Ta -0.19 -0.26 -3.82; Ta 3.48 1.03 -1.65; Ta -0.19 3.63 -1.65"}, "saddle of the hop": {"energy_over_the_lowest_site_eV": 0.661, "place": "0.2 Å from a short bridge", "nearest_neighbours_A": "1 Ta at 2.48, 1 Ta at 2.54", "height_over_the_clean_slab's_outermost_atom_A": 2.04, "most_displaced_atom_of_the_slab": "Ta, by 0.13 Å", "adatom's_Bader_charge_e": -0.34, "adatom's_Hirshfeld_moment_muB_along_the_top_layer's": 0.0, "change_in_the_work_function_eV": -0.18, "adatom's_rough_share_of_the_motion_along_the_path": 0.96, "atoms_around_the_adatom_A": "Cu 0.00 0.00 0.00; Ta -0.28 1.36 -2.06; Ta 0.58 -1.41 -2.03; Mn -2.19 -1.36 -2.29; Ta 2.52 1.40 -1.98; Ta -3.09 1.19 -2.01"}, "saddle of the exchange": {"energy_over_the_lowest_site_eV": 0.926, "nearest_neighbours_A": "1 Mn at 2.30, 1 Ta at 2.48, 1 Ta at 2.77, 2 Ta at 2.78, 1 Ta at 2.92", "height_over_the_clean_slab's_outermost_atom_A": -0.09, "most_displaced_atom_of_the_slab": "Mn, by 1.94 Å, with its neighbours 1 Cu at 2.30, 1 Ta at 2.35, 1 Ta at 2.62, 1 Ta at 2.63 Å", "adatom's_Bader_charge_e": -0.73, "adatom's_Hirshfeld_moment_muB_along_the_top_layer's": 0.05, "change_in_the_work_function_eV": -0.06, "adatom's_rough_share_of_the_motion_along_the_path": 0.05, "atoms_around_the_adatom_A": "Cu 0.00 0.00 0.00; Mn -1.18 -1.65 1.06; Ta 0.66 0.95 -2.19; Ta 2.74 -0.41 0.12; Ta -1.31 2.45 0.12; Ta 1.60 2.28 0.07; Ta -1.28 -1.79 -1.92; Ta 1.56 -1.78 -2.03; Ta -2.21 0.89 -2.03; Ta 0.57 -3.38 0.14; Ta -3.39 -0.59 0.14; Ta 3.46 0.91 -2.14; Ta -0.30 3.57 -2.14"}, "end of the exchange": {"nearest_neighbours_A": "1 Mn at 2.40, 1 Ta at 2.55, 1 Ta at 2.74, 2 Ta at 2.87, 1 Ta at 3.02", "height_over_the_clean_slab's_outermost_atom_A": -0.15, "most_displaced_atom_of_the_slab": "Mn, by 2.35 Å, with its neighbours 1 Cu at 2.40, 1 Ta at 2.57, 2 Ta at 2.86 Å", "place": "in the place of the atom that it pushed out", "adatom's_Bader_charge_e": -0.73, "adatom's_Hirshfeld_moment_muB_along_the_top_layer's": 0.06, "change_in_the_work_function_eV": -0.21, "atoms_around_the_adatom_A": "Cu 0.00 0.00 0.00; Mn 0.95 1.35 1.74; Ta -0.83 -1.17 -2.11; Ta 1.09 1.54 -1.99; Ta -2.86 0.21 0.17; Ta 1.15 -2.62 0.17; Ta -1.74 -2.47 0.12; Ta -1.77 1.54 -2.01; Ta 2.04 -1.15 -2.01; Ta -0.76 3.00 0.16; Ta 3.08 0.28 0.16; Ta 2.13 3.01 0.17"}, "other site 1": {"energy_over_the_lowest_site_eV": 0.116, "place": "0.3 Å from a threefold site", "nearest_neighbours_A": "1 Mn at 2.36, 2 Ta at 2.61", "height_over_the_clean_slab's_outermost_atom_A": 1.57, "most_displaced_atom_of_the_slab": "Mn, by 0.26 Å", "adatom's_Bader_charge_e": -0.42, "adatom's_Hirshfeld_moment_muB_along_the_top_layer's": 0.0, "change_in_the_work_function_eV": -0.07, "atoms_around_the_adatom_A": "Cu 0.00 0.00 0.00; Mn 1.24 -0.87 -1.82; Ta 0.04 2.10 -1.56; Ta -1.97 -0.74 -1.56; Ta -2.78 1.97 -1.55; Ta 2.91 1.95 -1.56; Ta -0.87 -3.39 -1.56; Ta -0.90 0.63 -3.74; Ta 3.79 -0.74 -1.56; Ta 1.96 -3.33 -1.56"}}, "in_the_other_searches": {"r²SCAN+rVV10": {"lowest site": {"place": "0.2 Å from a long bridge (the lattice's own site)", "nearest_neighbours_A": "1 Mn at 2.44, 1 Ta at 2.59, 2 Ta at 2.79", "size_of_the_adatom's_moment_muB": 0.05}, "saddle of the easiest hop": {"place": "a short bridge", "nearest_neighbours_A": "1 Ta at 2.50, 1 Ta at 2.53", "size_of_the_adatom's_moment_muB": 0.03}}, "RPBE": {"lowest site": {"place": "0.3 Å from a long bridge (the lattice's own site)", "nearest_neighbours_A": "1 Mn at 2.46, 1 Ta at 2.69, 2 Ta at 2.81", "size_of_the_adatom's_moment_muB": 0.0}, "saddle of the easiest hop": {"place": "0.2 Å from a short bridge", "nearest_neighbours_A": "1 Ta at 2.56, 1 Ta at 2.62", "size_of_the_adatom's_moment_muB": 0.01}}}, "clean_surface": {"work_function_eV": {"PBEsol": 4.61, "r²SCAN+rVV10": 4.64, "RPBE": 4.35}, "top_layer's_d_band_centre_from_the_Fermi_level_eV": {"PBEsol": {"Mn": -0.12, "Ta": 1.07}}, "largest_Hirshfeld_moment_of_an_atom_muB": {"PBEsol": 0.92, "r²SCAN+rVV10": 3.57, "RPBE": 3.35}}, "free_atom": {"moment_muB": {"PBEsol": 1.0, "r²SCAN+rVV10": 1.0, "RPBE": 1.0}}, "notes_on_the_results": {"doubts": ["The separate search in r²SCAN+rVV10 gave a lower barrier for hopping in the easiest direction. Its saddle isn't quite PBEsol's, so the difference may be a missed path's, and not the functional's.", "The clean slab takes another structure in RPBE than in r²SCAN+rVV10, so their values are for unlike surfaces."]}, "run_times": ["r²SCAN+rVV10 relaxation of a bulk metal in the DFT code (1 atoms): 12 s on 8 vCPUs (AMD EPYC).", "r²SCAN+rVV10 relaxation of a clean slab (64 atoms): 1,336 s on 16 vCPUs (AMD EPYC).", "PBEsol relaxation of a bulk metal in the DFT code (1 atoms): 8 s on 8 vCPUs (AMD EPYC).", "PBEsol relaxation of a clean slab, 2 runs (64 atoms): 191 to 4,022 s each on 16 vCPUs (AMD EPYC).", "search for sites and paths on the learned potential PET-OMat-S v1.0.0 (65 atoms): 174 s on 8 vCPUs (Intel Xeon).", "PBEsol single points that steer the search in the DFT code, 9 runs (65 atoms): 393 to 2,107 s each on 16 vCPUs (AMD EPYC, Intel Xeon).", "search for sites and paths on the learned potential PET-OMat-S v1.0.0, corrected to the DFT points so far, 28 runs (65 atoms): 119 to 1,109 s each on 8 vCPUs (AMD EPYC, Intel Xeon).", "PBEsol points that settle a minimum, and its search for lower states, in the DFT code, 4 runs (65 atoms): 1,038 to 6,157 s each on 16 vCPUs (AMD EPYC, Intel Xeon, Intel Xeon 6975P-C).", "PBEsol points that settle a saddle, and its search for lower states, in the DFT code, 3 runs (65 atoms): 5,396 to 7,357 s each on 16 vCPUs (Intel Xeon, Intel Xeon 6975P-C, Intel Xeon Platinum 8375C).", "PBEsol single point of a clean slab, with the search for lower states, in the DFT code (64 atoms): 3,346 s on 16 vCPUs (Intel Xeon).", "PBEsol states of a free atom in the DFT code (1 atoms): 11 s on 8 vCPUs (AMD EPYC).", "PBEsol single points for the adatom's vibrations in the DFT code, 2 runs (65 atoms): 500 to 791 s each on 16 vCPUs (AMD EPYC, Intel Xeon 6975P-C).", "r²SCAN+rVV10 single point of a clean slab, with the search for lower states, in the DFT code (64 atoms): 1,137 s on 16 vCPUs (AMD EPYC).", "r²SCAN+rVV10 states of a free atom in the DFT code (1 atoms): 30 s on 8 vCPUs (AMD EPYC).", "r²SCAN+rVV10 points that settle a minimum, and its search for lower states, in the DFT code (65 atoms): 2,218 s on 16 vCPUs (AMD EPYC).", "r²SCAN+rVV10 points that settle a saddle, and its search for lower states, in the DFT code, 2 runs (65 atoms): 3,197 to 4,353 s each on 16 vCPUs (AMD EPYC 9755, Intel Xeon).", "r²SCAN+rVV10 points that settle a minimum, and its search for lower states, in the DFT code, 3 runs (65 atoms): 79 to 164 s each on one H100.", "r²SCAN+rVV10 single points that steer the search in the DFT code, 13 runs (65 atoms): 20 to 48 s each on one H100.", "r²SCAN+rVV10 points that settle a saddle, and its search for lower states, in the DFT code, 4 runs (65 atoms): 84 to 213 s each on one H100.", "RPBE relaxation of a bulk metal in the DFT code (1 atoms): 9 s on 8 vCPUs (AMD EPYC).", "RPBE relaxation of a clean slab, 2 runs (64 atoms): 156 to 1,514 s each on 16 vCPUs (AMD EPYC).", "RPBE single point of a clean slab, with the search for lower states, in the DFT code (64 atoms): 2,235 s on 16 vCPUs (AMD EPYC).", "RPBE states of a free atom in the DFT code (1 atoms): 11 s on 8 vCPUs (AMD EPYC).", "RPBE points that settle a minimum, and its search for lower states, in the DFT code, 4 runs (65 atoms): 3,817 to 6,851 s each on 16 vCPUs (AMD EPYC, Intel Xeon).", "RPBE points that settle a saddle, and its search for lower states, in the DFT code, 7 runs (65 atoms): 2,061 to 11,025 s each on 16 vCPUs (AMD EPYC, Intel Xeon, Intel Xeon 6975P-C).", "RPBE single points that steer the search in the DFT code, 19 runs (65 atoms): 470 to 5,048 s each on 16 vCPUs (AMD EPYC, Intel Xeon, Intel Xeon Platinum 8488C).", "search for sites and paths on the learned potential PET-OMat-S v1.0.0, corrected to the DFT points so far, 12 runs (65 atoms): 196 to 681 s each on 16 vCPUs (AMD EPYC, Intel Xeon).", "RPBE single points that steer the search in the DFT code, 26 runs (65 atoms): 15 to 49 s each on one H100.", "RPBE points that settle a minimum, and its search for lower states, in the DFT code, 6 runs (65 atoms): 100 to 296 s each on one H100.", "RPBE points that settle a saddle, and its search for lower states, in the DFT code, 8 runs (65 atoms): 53 to 248 s each on one H100.", "PBEsol points that settle a saddle, and its search for lower states, in the DFT code, 2 runs (65 atoms): 72 to 80 s each on one H100.", "PBEsol relaxation of a clean slab (64 atoms): 27 s on one H100.", "PBEsol single point of a clean slab, with the search for lower states, in the DFT code (64 atoms): 51 s on one H100.", "r²SCAN+rVV10 relaxation of a clean slab (64 atoms): 26 s on one H100.", "r²SCAN+rVV10 single point of a clean slab, with the search for lower states, in the DFT code (64 atoms): 50 s on one H100.", "RPBE relaxation of a clean slab (64 atoms): 30 s on one H100.", "RPBE single point of a clean slab, with the search for lower states, in the DFT code (64 atoms): 77 s on one H100."]}